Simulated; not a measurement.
{"formula": "Y3Pd3InAl2", "space_group": "Amm2", "property": "plasma frequency and Fermi velocity", "method": {"name": "r²SCAN", "program": "The DFT code and BoltzTraP2 26.3.1", "known_error": "In our tests on 28 metals, its plasma frequencies missed the measured ones by 13% in the median and were mostly too high, most of all in the magnets Fe and FeSn, at 1.7 and 2.6 times the measured."}, "notes": ["BoltzTraP2 interpolated the bands from 1302 irreducible k-points. The sums over the Fermi surface are at 300 K, without spin–orbit coupling. The plasma frequency is Drude's, unscreened. All electrons are taken to have one mean free path λ, which isn't calculated. Correlations that make electrons heavier are left out."], "values": {"plasma_frequency_eV": 4.24, "rms_fermi_velocity_1e5_m_per_s": 4.68, "resistivity_times_mean_free_path_1e-16_ohm_m2": 13.9, "lowest_plasma_frequency_eV": 3.47, "highest_plasma_frequency_eV": 5.34, "resistivity_times_mean_free_path_along_best_axis_1e-16_ohm_m2": 9.09, "resistivity_times_mean_free_path_along_worst_axis_1e-16_ohm_m2": 19.1}, "structure": {"cell": {"a": 3.949, "b": 12.589, "c": 7.431}, "sites": [["Y", "2a", 0, 0, 0], ["Y", "4d", 0, 0.2087, 0.3821], ["Pd", "2a", 0, 0, 0.6106], ["Pd", "4e", 0.5, 0.1713, 0.082], ["In", "2b", 0.5, 0, 0.3436], ["Al", "4e", 0.5, 0.1208, 0.7114]], "relaxed_in": "r²SCAN", "starting_structure": "a calculated one, made by putting other elements into a structure from the Materials Project or the Crystallography Open Database and relaxing it with the learned potential PET-OMat"}, "ground_state": {"method": "r²SCAN", "program": "dft", "energy_above_hull_meV_per_atom": 12, "magnetic_order": "none"}, "notes_on_the_results": {"notes": ["The plasma frequency is 5.34 eV along a, 3.65 along c and 3.47 along b, with a root mean square of 4.24. On their own k-mesh, these sums have 0.64 states per eV and atom at the Fermi level.", "The resistivity times λ is 9.09 × 10⁻¹⁶ Ω m² along a, 18.5 along c and 19.1 along b, with a harmonic mean of 13.9."]}, "run_times": {"this_property": ["r²SCAN single point with band energies (9 atoms, 240 k-points, bands at 81 k-points): 26 s on 4 vCPUs (AMD EPYC).", "r²SCAN single point with band energies, 6 runs (9 atoms, 240 k-points): from 16 s (bands at 198 k-points) to 31 s (bands at 1,302 k-points) on 16 vCPUs (AMD EPYC), summing to 2.2 min.", "BoltzTraP2, band interpolation and Boltzmann transport, 4 runs (9 atoms, 6 bands): from 7 s (198 irreducible k-points) to 18 s (1,302 irreducible k-points) on 4 vCPUs (AMD EPYC), summing to 40 s.", "Together these used 39 vCPU-minutes."]}}